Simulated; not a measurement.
{"formula": "Li3MnAmN3", "space_group": "R-3", "property": "effective masses", "method": {"name": "r²SCAN without spin–orbit coupling or phonons, as the bare bands' conductivity masses, averaged over each edge's carriers at 300 K", "program": "The DFT code and BoltzTraP2 26.3.1"}, "notes": ["A carrier's mass is the harmonic mean over directions.", "The distance to the next band is the least at one k-point, among the states within 0.1 eV of the edge.", "The moments are held in their order, which a real crystal may have lost at 300 K. Another order, even of nearly the same energy, can halve or double a heavy mass.", "Values are capped at 50 mₑ. A heavier mass is only rough, and the interpolation's noise can make it far too light.", "In reality an actinide's 5f bands are much changed by spin–orbit coupling and by correlation, which are left out, so the figures for any edge that is made of them are only a rough guide.", "Coordinates of k are in the reciprocal axes of the conventional cell.", "The remaining notes are on the crystal's structure and ground state.", "Nearly all the compounds of Am from which the hull is built are copies of like elements' compounds, so a missing competing phase is likelier than usual.", "A partly filled 5f shell has several states in r²SCAN, and a calculation can end in one that is up to 0.1 eV per atom above the lowest, with another gap and another ranking of the magnetic orders. In our tests against measurement, r²SCAN bound trivalent americium too weakly, by about 0.8 eV for each Am atom, and tetravalent by 0.4. So it can make americium divalent where it really isn't.", "The ground state's moments on americium are the spins alone, without the orbital moments that spin–orbit coupling brings. In trivalent americium, the usual kind, the orbital moment cancels the spin, so americium may really have no moment.", "r²SCAN puts the filled 5f levels of americium too high and the empty ones too low, so the real gap may be much wider than r²SCAN's.", "The ground state's two gaps alone don't show whether spin–orbit coupling has inverted the bands.", "With spin–orbit coupling a gap in r²SCAN is usually too narrow, unless the bands are inverted, so it needn't be nearer the real one than the gap without.", "r²SCAN can choose the wrong magnetic order, or give one to a crystal that really has none."], "caution": "Some of these results are doubtful; see the notes after them.", "values": {"electron_mass_mₑ": 1.7, "electron_masses_by_direction_mₑ": {"in the ab plane": 1.2, "along c": 8.8}, "electron_density_of_states_mass_mₑ": 7.3, "effective_density_of_conduction_states_at_300_K_per_cm3": 4.9e+20, "conduction_bottom_at": "near k = (0.1, 0.35, 0.31)", "distance_to_the_next_conduction_band_of_its_spin_eV": 0.18, "hole_mass_mₑ": 3.5, "hole_masses_by_direction_mₑ": {"in the ab plane": 2.4, "along c": "over 50"}, "hole_density_of_states_mass_mₑ": 14, "effective_density_of_valence_states_at_300_K_per_cm3": 1.4e+21, "valence_top_at": "near k = (0.66, −0.34, 0.4)", "distance_to_the_next_valence_band_of_its_spin_eV": 0.11}, "structure": {"cell": {"a": 5.731, "c": 18.764}, "sites": [["Li", "18f", 0.0318, 0.3947, 0.3691], ["Mn", "6c", 0, 0, 0.4368], ["Am", "6c", 0, 0, 0.154], ["N", "18f", 0.0121, 0.3087, 0.5884]], "relaxed_in": "r²SCAN", "starting_structure": "a guess, made by putting other elements into another crystal's structure, with its cell estimated from like compounds, by learned potentials and a fit to DFT's volumes"}, "ground_state": {"method": "r²SCAN", "program": "dft", "energy_above_hull_meV_per_atom": 35, "magnetic_order": "antiferromagnetic"}, "notes_on_the_results": {"notes": ["Spin–orbit coupling, which is left out, takes much of r²SCAN's gap, so the real masses may be far from these, and even several times lighter.", "Holes, whose edge lies at a point near k = (0.66, −0.34, 0.4): 2.39 mₑ in the ab plane and 88 along c, with a harmonic mean of 3.53. Their density-of-states mass, with all bands and valleys, is 14.5 mₑ. At the edge's own wavevector, the next band of its spin lies 0.26 eV lower. Among the states within 0.1 eV of the edge, that vertical distance falls to about 0.11 eV.", "HSE06 puts the conduction bottom at zone-boundary point k = (0, 0.5, 1), so the electrons' masses may differ from these.", "The gap of these bands, 0.32 eV, is well under HSE06's, 0.58, so their edges may be other states than the real ones, or have other shapes.", "The real crystal may be a metal, without these band edges.", "The remaining notes are on the crystal's structure and ground state.", "Against the structure on which the magnetic orders were first compared, the lowest one's relaxation shifts atoms by up to 0.10 Å."], "on_the_method": {"known_error": "We have no test on magnets or on bands as narrow as its holes', whose masses depend strongly on the functional, and whose real carriers often hop as small polarons."}}, "run_times": {"this_property": ["r²SCAN single point with band energies, 6 runs (16 atoms, 242 k-points, spin-polarised): from 59 s (bands at 2 k-points) to 2.1 min (bands at 320 k-points) on 16 vCPUs (Intel Xeon), summing to 9.2 min.", "BoltzTraP2, band interpolation and Boltzmann transport (16 atoms, 10 bands, 565 irreducible k-points): 9 s on 4 vCPUs (Intel Xeon).", "Together these used 2.5 vCPU-hours."]}}